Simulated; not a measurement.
{"material": "amorphous SiO₂/largely crystalline HfO₂ with an oxide layer of 50% Be and 50% Zr", "family": "dipole layers between amorphous silica and largely crystalline hafnia", "design": {"dopant": "Zr", "codopant": "Be", "share": 50}, "added_cations_1e14_per_cm2": {"Be": 3.63, "Zr": 3.63}, "method": "Learned potentials made this structure. NEP89 quenched the two films, and PET-MAD relaxed them, and then, with every mass set to 25 u, melted the middle of the stack at 5000 K, held it at 3200 K for 4.5 ps, cooled it to 1400 K in 9 ps and then to 100 K, and relaxed it. r²SCAN at 500 eV (PAW, Γ point, dipole correction) then relaxed it for up to 12 steps, towards 0.12 eV/Å. Atoms tagged 0 stayed where the potentials put them, and those tagged 2 moved as one body. The undoped stacks' and crystalline oxides' values were calculated beforehand in the DFT code, with the same PAW files. A threshold shift is the vacuum step of a blank, which is the same stack with a layer of HfO₂, less this stack's.", "check_against_measurements": "This method missed its check: for six elements, differences between mean shifts were 0.32 V off, where 0.25 was allowed and predicting no change gives 0.44. That supports a large change's direction, and not its size. The other quantities are unchecked. No measured shift was compared for Be. No measured shift was compared for Zr.", "limits": "There is no silicon channel, gate metal or fixed charge, and the layer was put at the interface by hand. The potentials have no explicit long-range electrostatics. PET-MAD's energies favour large dipoles more than r²SCAN's do, so it probably exaggerates differences between layers. The slab's free faces can set its gap. The melt's height is fixed by an assumed volume for each oxide, which the added thickness mostly repeats.", "note": "This is one small glass. Its step scatters from glass to glass by 0.6 to 1.2 V, depending on the layer, so only the mean of many is a prediction. A state's shares are as the DFT code divides it among the atoms, and another division would give other shares.", "zero_of_the_shifts": "The blank only adds HfO₂ to HfO₂, which should shift nothing, yet its vacuum step lies 0.26 ± 0.05 V from that of the stack with no layer, for an unknown cause. So the zero of these shifts is unsure by about that much, and those from the blank were mostly more negative than the measured ones.", "threshold_shift_of_all_cells_V": {"mean": 0.034, "standard_error": 0.067, "cells": 128, "mean_from_the_stack_with_no_layer": 0.299}, "r2SCAN": {"vacuum_step_hafnia_less_silica_eV": -2.139, "slab_gap_eV": 4.155, "highest_filled_state_shares": {"O": 0.94, "Si": 0.0, "Hf": 0.03, "Zr": 0.02, "Be": 0.02}, "lowest_empty_state_shares": {"O": 0.4, "Si": 0.0, "Hf": 0.6, "Zr": 0.0, "Be": 0.0}, "threshold_shift_V": 0.91, "largest_force_left_eV_per_angstrom": 0.128, "dopants": {"Be": {"effective_coordination_number": 3.17, "oxygen_bond_angstrom": 1.58, "share_of_its_oxygens_on_Si": 0.33, "share_of_its_oxygens_on_Hf": 0.75}, "Zr": {"effective_coordination_number": 5.04, "oxygen_bond_angstrom": 2.062, "share_of_its_oxygens_on_Si": 0.33, "share_of_its_oxygens_on_Hf": 0.67}}, "Si_O_Si_bridges": 41, "oxygens_on_one_Si": 14, "O_O_bonds": 0}, "structure_from_the_learned_potentials": {"cell_angstrom": [10.5, 10.5, 29.0], "elements": "O Si O O Si Si O O O O O Si O Si O Si O O Si O O O O Si Si O Si O Si O Si O O O Si Si O O Si O O O Si O Si O Si Si Si O O O Si Si O O O Si O O O O O O O Si O O O O O O O O O Hf Hf O O O O O O O O Hf O O O O O O O Hf O O O O O O Hf Hf O O O O Hf O Hf Hf O O O Hf Hf O O O O Hf O O O Hf O Hf O O O Hf Hf Hf O Hf O Hf O Hf Hf Hf Hf O O Hf Zr Zr O Zr O O Be Be O Zr O O O O O O Be O Be O", "tags": "10000011001001100010110110111100101010111001000100110000111000100000101021221112222212211222121221111221111112211112122111212222222222111122111111111111111111111111", "positions_angstrom": [[8.346, 9.457, 9.91], [5.124, 1.172, 6.501], [5.323, 3.706, 8.839], [8.865, 1.651, 6.204], [7.66, 2.62, 6.723], [10.136, 1.412, 7.174], [8.707, 0.311, 13.138], [5.093, 1.265, 12.977], [8.237, 4.099, 6.47], [4.528, 6.225, 8.845], [9.401, 6.502, 12.786], [8.641, 9.618, 8.331], [7.549, 8.554, 5.479], [5.338, 2.158, 14.359], [3.905, 1.995, 15.079], [0.167, 6.698, 8.865], [8.772, 8.165, 7.629], [3.753, 8.69, 9.306], [3.001, 10.07, 9.714], [9.89, 0.076, 8.052], [9.544, 4.073, 10.558], [5.678, 3.687, 13.95], [0.75, 8.021, 8.069], [7.98, 7.152, 13.323], [6.006, 5.168, 14.537], [2.434, 0.303, 8.365], [7.13, 8.863, 10.8], [7.718, 8.008, 11.99], [2.258, 3.647, 11.21], [2.604, 8.592, 16.327], [5.025, 7.752, 8.89], [9.002, 6.321, 5.66], [6.144, 1.916, 10.594], [10.246, 2.674, 8.203], [9.631, 1.339, 12.343], [6.013, 2.256, 9.036], [1.146, 2.029, 15.096], [3.163, 4.462, 7.442], [10.204, 2.768, 9.867], [2.83, 2.702, 12.391], [6.186, 9.972, 11.452], [3.552, 1.296, 6.121], [1.809, 5.321, 7.139], [0.703, 0.801, 12.509], [9.44, 5.14, 6.689], [1.423, 5.681, 8.692], [2.34, 0.419, 6.755], [1.258, 9.745, 12.26], [8.935, 7.883, 6.02], [7.305, 10.165, 7.606], [1.832, 9.664, 10.752], [1.283, 2.739, 10.274], [4.047, 4.688, 8.834], [1.264, 8.144, 6.52], [5.156, 1.198, 8.139], [0.493, 4.634, 6.419], [6.23, 7.867, 9.924], [5.323, 0.811, 11.443], [3.944, 0.542, 10.634], [9.471, 5.82, 8.166], [0.996, 1.225, 6.349], [10.416, 8.448, 5.616], [9.476, 1.54, 10.723], [2.024, 6.709, 6.273], [6.22, 2.295, 6.011], [6.49, 9.203, 6.558], [7.465, 2.416, 8.327], [5.609, 8.139, 7.414], [10.296, 7.029, 10.354], [2.268, 9.375, 6.232], [6.445, 1.536, 15.325], [5.518, 10.246, 5.824], [4.47, 5.06, 23.471], [6.994, 5.88, 13.456], [6.954, 10.309, 21.703], [8.429, 3.31, 23.09], [6.899, 4.823, 17.882], [5.69, 8.548, 19.818], [8.46, 1.361, 19.015], [1.704, 3.306, 21.704], [4.472, 8.558, 23.467], [6.951, 3.31, 21.707], [9.676, 3.318, 21.503], [4.472, 1.559, 23.468], [0.282, 5.066, 19.818], [5.839, 5.06, 21.998], [4.429, 10.311, 21.51], [5.78, 10.438, 17.884], [0.485, 10.171, 17.936], [1.704, 6.806, 21.706], [2.03, 1.554, 23.518], [9.724, 1.562, 23.456], [8.201, 3.33, 17.447], [0.591, 5.057, 21.989], [8.97, 1.382, 15.863], [7.284, 8.561, 23.518], [2.029, 5.054, 23.519], [0.496, 1.731, 19.817], [5.692, 3.076, 17.802], [5.585, 1.547, 19.985], [4.486, 10.376, 19.389], [0.594, 8.555, 21.987], [4.426, 6.812, 21.512], [2.532, 3.642, 18.964], [7.822, 6.725, 17.951], [8.393, 8.732, 19.343], [7.245, 1.409, 17.114], [1.404, 4.788, 11.999], [3.324, 6.718, 15.977], [0.594, 1.556, 21.986], [7.285, 1.558, 23.517], [6.756, 5.069, 15.95], [0.227, 6.835, 17.858], [9.697, 10.3, 19.384], [4.47, 3.099, 19.336], [2.03, 8.558, 23.518], [0.364, 8.46, 19.901], [6.953, 6.809, 21.708], [1.707, 10.307, 21.701], [1.374, 5.032, 18.059], [5.217, 7.281, 17.512], [3.17, 1.334, 19.059], [9.723, 5.062, 23.463], [9.414, 3.21, 19.226], [9.724, 8.558, 23.459], [8.43, 6.808, 23.091], [4.424, 3.315, 21.513], [9.677, 6.81, 21.502], [7.282, 5.059, 23.521], [3.175, 3.305, 23.097], [8.43, 10.308, 23.088], [5.841, 1.559, 21.996], [9.68, 10.31, 21.502], [3.176, 10.306, 23.094], [5.322, 5.106, 19.563], [10.037, 4.64, 12.418], [2.839, 6.465, 18.148], [4.372, 7.022, 19.318], [3.176, 6.805, 23.097], [5.842, 8.56, 21.996], [1.496, 8.523, 18.05], [10.418, 4.789, 14.571], [0.17, 3.462, 17.575], [9.344, 6.78, 19.365], [10.087, 2.997, 15.586], [6.886, 8.565, 17.919], [8.039, 8.108, 14.593], [2.496, 1.407, 13.838], [4.68, 6.064, 14.741], [3.15, 8.794, 19.234], [1.122, 5.698, 14.92], [1.644, 8.638, 14.884], [3.35, 4.326, 10.251], [9.022, 9.882, 14.949], [7.954, 9.846, 16.812], [0.095, 8.717, 12.463], [0.266, 9.252, 15.25], [9.591, 2.776, 13.159], [2.335, 9.764, 13.525], [8.273, 4.87, 19.513], [10.062, 7.545, 11.717], [2.027, 5.129, 16.116], [1.879, 2.154, 19.174], [1.837, 7.039, 14.589]]}, "structure_after_r2SCAN": {"cell_angstrom": [10.5, 10.5, 29.0], "elements": "O Si O O Si Si O O O O O Si O Si O Si O O Si O O O O Si Si O Si O Si O Si O O O Si Si O O Si O O O Si O Si O Si Si Si O O O Si Si O O O Si O O O O O O O Si O O O O O O O O O Hf Hf O O O O O O O O Hf O O O O O O O Hf O O O O O O Hf Hf O O O O Hf O Hf Hf O O O Hf Hf O O O O Hf O O O Hf O Hf O O O Hf Hf Hf O Hf O Hf O Hf Hf Hf Hf O O Hf Zr Zr O Zr O O Be Be O Zr O O O O O O Be O Be O", "tags": "10000011001001100010110110111100101010111001000100110000111000100000101021221112222212211222121221111221111112211112122111212222222222111122111111111111111111111111", "positions_angstrom": [[8.359, 9.423, 9.915], [5.124, 1.172, 6.501], [5.323, 3.706, 8.839], [8.865, 1.651, 6.204], [7.66, 2.62, 6.723], [10.136, 1.412, 7.174], [8.855, 0.205, 13.02], [5.029, 1.137, 12.913], [8.237, 4.099, 6.47], [4.528, 6.225, 8.845], [9.658, 6.645, 12.785], [8.641, 9.618, 8.331], [7.549, 8.554, 5.479], [5.518, 2.112, 14.169], [4.128, 2.129, 14.99], [0.167, 6.698, 8.865], [8.772, 8.165, 7.629], [3.753, 8.69, 9.306], [2.978, 10.046, 9.677], [9.89, 0.076, 8.052], [9.516, 4.082, 10.493], [5.919, 3.539, 13.498], [0.75, 8.021, 8.069], [8.179, 7.122, 13.279], [6.226, 5.016, 14.081], [2.434, 0.303, 8.365], [7.148, 8.806, 10.792], [7.688, 7.974, 12.029], [2.24, 3.693, 11.184], [3.124, 8.477, 15.782], [5.025, 7.752, 8.89], [9.002, 6.321, 5.66], [6.123, 1.869, 10.583], [10.246, 2.674, 8.203], [9.692, 1.316, 12.25], [6.013, 2.256, 9.036], [1.296, 1.946, 14.907], [3.163, 4.462, 7.442], [10.212, 2.782, 9.837], [2.903, 2.789, 12.342], [6.172, 9.911, 11.399], [3.552, 1.296, 6.121], [1.809, 5.321, 7.139], [0.804, 0.872, 12.406], [9.44, 5.14, 6.689], [1.423, 5.681, 8.692], [2.34, 0.419, 6.755], [1.328, 9.827, 12.168], [8.935, 7.883, 6.02], [7.305, 10.165, 7.606], [1.759, 9.616, 10.644], [1.284, 2.764, 10.259], [4.047, 4.688, 8.834], [1.264, 8.144, 6.52], [5.156, 1.198, 8.139], [0.493, 4.634, 6.419], [6.246, 7.817, 9.914], [5.299, 0.731, 11.373], [3.885, 0.507, 10.631], [9.471, 5.82, 8.166], [0.996, 1.225, 6.349], [10.416, 8.448, 5.616], [9.495, 1.531, 10.65], [2.024, 6.709, 6.273], [6.22, 2.295, 6.011], [6.49, 9.203, 6.558], [7.465, 2.416, 8.327], [5.609, 8.139, 7.414], [10.336, 7.074, 10.357], [2.268, 9.375, 6.232], [6.707, 1.46, 14.99], [5.518, 10.246, 5.824], [4.837, 4.903, 22.873], [7.499, 5.632, 13.246], [7.322, 10.152, 21.105], [8.797, 3.152, 22.492], [7.239, 4.714, 17.446], [6.022, 8.399, 19.241], [8.783, 1.313, 18.595], [2.072, 3.149, 21.106], [4.839, 8.401, 22.869], [7.319, 3.153, 21.11], [10.044, 3.161, 20.905], [4.84, 1.402, 22.87], [0.688, 4.94, 19.249], [6.207, 4.903, 21.4], [4.797, 10.154, 20.912], [6.156, 10.213, 17.286], [0.894, 10.191, 17.53], [2.072, 6.649, 21.108], [2.397, 1.397, 22.92], [10.092, 1.404, 22.858], [8.599, 3.26, 16.852], [0.958, 4.899, 21.391], [9.243, 1.15, 15.505], [7.651, 8.403, 22.921], [2.396, 4.897, 22.921], [0.88, 1.663, 19.27], [6.163, 2.877, 17.376], [5.939, 1.342, 19.394], [4.807, 10.203, 18.778], [0.961, 8.398, 21.389], [4.793, 6.654, 20.914], [2.918, 3.51, 18.369], [8.256, 6.543, 17.343], [8.677, 8.438, 18.962], [7.562, 1.285, 16.762], [1.324, 4.794, 11.96], [3.704, 6.578, 15.403], [0.962, 1.398, 21.388], [7.652, 1.401, 22.92], [6.707, 4.901, 15.59], [0.609, 6.675, 17.249], [9.896, 10.097, 18.748], [4.815, 2.926, 18.796], [2.397, 8.4, 22.92], [0.692, 8.297, 19.256], [7.321, 6.652, 21.11], [2.074, 10.15, 21.103], [1.764, 4.889, 17.448], [5.615, 7.099, 16.988], [3.522, 1.194, 18.497], [10.09, 4.904, 22.866], [9.816, 3.09, 18.742], [10.092, 8.4, 22.861], [8.798, 6.65, 22.493], [4.792, 3.157, 20.915], [10.044, 6.653, 20.904], [7.65, 4.902, 22.923], [3.542, 3.148, 22.499], [8.798, 10.15, 22.49], [6.209, 1.401, 21.398], [10.048, 10.153, 20.904], [3.544, 10.148, 22.496], [5.694, 4.955, 19.013], [9.936, 4.688, 12.337], [3.237, 6.277, 17.529], [4.673, 6.9, 18.732], [3.544, 6.648, 22.499], [6.21, 8.402, 21.398], [1.739, 8.468, 17.324], [10.578, 4.766, 14.394], [0.547, 3.32, 17.12], [9.757, 6.613, 18.793], [10.164, 2.935, 15.272], [7.275, 8.345, 17.434], [8.178, 8.041, 14.6], [2.724, 1.438, 13.744], [5.004, 6.051, 14.02], [3.473, 8.643, 18.565], [1.426, 5.576, 14.451], [2.022, 8.516, 14.517], [3.334, 4.378, 10.244], [9.457, 9.701, 14.744], [8.626, 9.736, 16.767], [0.144, 8.842, 12.53], [0.671, 8.919, 15.278], [9.59, 2.759, 13.056], [2.467, 9.769, 13.352], [8.643, 4.74, 19.023], [10.284, 7.611, 11.727], [2.436, 4.956, 15.513], [2.229, 2.034, 18.564], [2.125, 6.941, 14.124]]}, "run_times": ["melt and quench of 2 cells with the learned potential PET-MAD, 64 runs (164 atoms): 2,131 to 5,766 s each on 4 vCPUs (AMD EPYC, Intel Xeon).", "r²SCAN relaxation, 128 runs (164 atoms): 101 to 643 s each on 16 vCPUs (AMD EPYC, Intel Xeon).", "HSE06 single point, 4 runs (164 atoms): 531 to 794 s each on 16 vCPUs (AMD EPYC, Intel Xeon)."]}